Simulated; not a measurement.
{"formula": "La3Mg3Pd2In", "space_group": "P-62m", "property": "orbital make-up of the electronic states", "method": {"name": "r²SCAN, with Löwdin's projections of the states", "program": "our DFT code", "known_error": "In our tests on 61 crystals, our DFT code and VASP agreed within 0.05 eV on a centre and 1 point on a share nine times in ten, but another choice of orbitals often changes a share by 10 to 60% of itself, and typically moves a centre by 0.1 eV, or by 0.3 for an early metal's d and 0.7 for a metal's p."}, "notes": ["Our DFT code projects the states on free atoms' orbitals, made orthogonal by Löwdin's method, and our own script averages over energy, so counts and shares are approximate.", "A shell's centre is the mean energy of the middle 80% of its filled states, over all its element's atoms, and its marks are the means around their 10% and 90% points. Its count includes its share of the bonds, so a formally empty shell has one too.", "Energies are from the Fermi level, and states are counted down to −12 eV, or −17 for La 5d, In 5s and In 5p. A shell may have gaps between its marks, so its centre is a mean and needn't be a level. Weight in a distant band can pull a mark far out, and the centre too.", "Densities of states are of both spins, and are converged to about 5%, except beside narrow peaks and in dips. Those at the Fermi level are averaged over about 0.1 eV, so beside a steep edge they take in its tail.", "The rest of the states lies in shells that aren't named, such as most elements' outer s, or in no orbital, as between the atoms. Most metals' empty p shells aren't projected on, so their neighbours' counts and shares take in part of that weight.", "The d shell of La is wide enough to take in part of the neighbours' states, so its weight in the filled states and at the Fermi level can be too high.", "The f shell of La is empty in the free atom, so its count is mixed in from other states, and its weight in the filled states and at the Fermi level depends much on the projection.", "These states are calculated without spin–orbit coupling, which would split In 5p."], "structure": {"cell": {"a": 7.645, "c": 4.485}, "sites": [["La", "3f", 0.4308, 0, 0], ["Mg", "3g", 0.7545, 0, 0.5], ["Pd", "2d", "1/3", "2/3", 0.5], ["In", "1a", 0, 0, 0]], "relaxed_in": "r²SCAN", "starting_structure": "a calculated one from the Open Quantum Materials Database"}, "values": {"filled_shells": {"La 5d": {"electrons_per_atom": 2.3, "centre_eV": -1.85, "lower_mark_eV": -3.8, "upper_mark_eV": -0.3}, "La 4f": {"electrons_per_atom": 0.2, "centre_eV": -1.52, "lower_mark_eV": -3.4, "upper_mark_eV": -0.1}, "Pd 4d": {"electrons_per_atom": 9.3, "centre_eV": -3.23, "lower_mark_eV": -3.7, "upper_mark_eV": -2.6}, "In 5s": {"electrons_per_atom": 1.4, "centre_eV": -5.93, "lower_mark_eV": -7.1, "upper_mark_eV": -2.8}, "In 5p": {"electrons_per_atom": 3.2, "centre_eV": -1.96, "lower_mark_eV": -4.2, "upper_mark_eV": -0.5}}, "states_at_the_fermi_level_per_eV_per_atom": 0.56, "mean_states_per_eV_per_atom_in_ranges_from_the_fermi_level": {"−1.5 to 0 eV": 0.49, "−0.3 to 0 eV": 0.56, "0 to 0.3 eV": 0.65, "0 to 1.5 eV": 0.85}, "shares_at_the_fermi_level_percent": {"La 5d": 52, "In 5p": 7, "La 4f": 7, "Pd 4d": 4, "the rest": 30}, "states_at_the_fermi_level_per_eV_per_atom_of_its_element": {"La 5d": 0.88, "La 4f": 0.11, "Pd 4d": 0.11, "In 5s": 0.013, "In 5p": 0.33}}, "ground_state": {"method": "r²SCAN", "program": "our DFT code", "energy_above_hull_meV_per_atom": 53, "magnetic_order": "none"}, "notes_on_the_results": {"notes": ["Within 1.5 eV of the Fermi level the density of states, per eV and atom and averaged over about 0.1 eV, is highest (1.26) at +1.25 eV. Within 1.5 eV of the Fermi level it is lowest (0.14) at −1.40 eV."]}, "run_times": {"this_property": ["Our DFT code, r²SCAN single point with density of states (9 atoms, 288 k-points, 1,500-point k-mesh for the density of states): 46 s on 16 vCPUs (Intel Xeon)."]}}